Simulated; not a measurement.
{"formula": "Ba2ScPd3Sb4", "space_group": "P-4m2", "property": "plasma frequency and Fermi velocity", "method": {"name": "r²SCAN+rVV10", "program": "The DFT code and BoltzTraP2 26.3.1", "known_error": "In our tests on 28 metals, its plasma frequencies missed the measured ones by 13% in the median and were mostly too high, most of all in the magnets Fe and FeSn, at 1.7 and 2.6 times the measured."}, "notes": ["BoltzTraP2 interpolated the bands from 3570 irreducible k-points. The sums over the Fermi surface are at 300 K, without spin–orbit coupling. The plasma frequency is Drude's, unscreened. All electrons are taken to have one mean free path λ, which isn't calculated. Correlations that make electrons heavier are left out."], "values": {"plasma_frequency_eV": 2.71, "rms_fermi_velocity_1e5_m_per_s": 4.62, "resistivity_times_mean_free_path_1e-16_ohm_m2": 38.5, "lowest_plasma_frequency_eV": 1.24, "highest_plasma_frequency_eV": 3.2, "resistivity_times_mean_free_path_along_best_axis_1e-16_ohm_m2": 29.1, "resistivity_times_mean_free_path_along_worst_axis_1e-16_ohm_m2": 107}, "structure": {"cell": {"a": 4.709, "c": 11.412}, "sites": [["Ba", "2g", 0, 0.5, 0.2597], ["Sc", "1a", 0, 0, 0], ["Pd", "1b", 0.5, 0.5, 0], ["Pd", "2g", 0, 0.5, 0.6172], ["Sb", "1c", 0.5, 0.5, 0.5], ["Sb", "1d", 0, 0, 0.5], ["Sb", "2g", 0, 0.5, 0.8604]], "relaxed_in": "r²SCAN+rVV10", "starting_structure": "a calculated one from the Alexandria database"}, "ground_state": {"method": "r²SCAN+rVV10", "program": "dft", "energy_above_hull_meV_per_atom": 55, "magnetic_order": "none"}, "notes_on_the_results": {"notes": ["The plasma frequency is 3.20 eV in the ab plane and 1.24 along c, with a root mean square of 2.71. On their own k-mesh, these sums have 0.33 states per eV and atom at the Fermi level.", "The resistivity times λ is 29.1 × 10⁻¹⁶ Ω m² in the ab plane and 107 along c, with a harmonic mean of 38.5."]}, "run_times": {"this_property": ["r²SCAN+rVV10 single point with band energies, 13 runs (10 atoms, 196 k-points): from 12 s (bands at 40 k-points) to 78 s (bands at 1,190 k-points) on 16 vCPUs, summing to 9.1 min.", "BoltzTraP2, band interpolation and Boltzmann transport, 5 runs (10 atoms, 5 bands): from 4 s (40 irreducible k-points) to 22 s (1,350 irreducible k-points) on 4 vCPUs (AMD EPYC), summing to 49 s.", "BoltzTraP2, band interpolation and Boltzmann transport (10 atoms, 5 bands, 3,570 irreducible k-points): 61 s on 32 vCPUs (Intel Xeon).", "Together these used 3.0 vCPU-hours."]}}